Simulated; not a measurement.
{"step": "SiClOC(CH3)(CHC(CH3)(O))* → SiOC(CH3)(CHC(CH3)(O))* + Cl*", "face": "MnP-type RhSi(011)", "about": "Part of a network of reactions for the thermal atomic layer deposition of RhSi on itself. The slab was cut from the crystal at rev-vdW-DF2's lattice (a = 5.570, b = 3.107, c = 6.393 Å), and is 7.0 Å thick, with its lowest 50% of atoms held and Si outermost. In rev-vdW-DF2 it had the lowest surface energy of 38 endings of 9 low-index faces that aren't polar, each in its smallest cell, at chemical potentials midway between those of the film's equilibria with its two neighbouring solids. In rev-vdW-DF2's tests of this slab with Cl, CO and an adatom, a finer k-mesh than the energies' moved an energy of adsorption by up to 0.02 eV (1.2%), and more held layers by 0.05 eV (3.8%), where the percentages are of those energies' mean size. The film is taken to be this form of the crystal, though it may grow in another, or be amorphous.", "method": "Plane-wave PAW DFT in our DFT code. rev-vdW-DF2 made the structures and vibrations, from starts that learned potentials proposed, and r²SCAN+rVV10, optB88-vdW and RPBE are single points on those structures. optB88-vdW is close kin to rev-vdW-DF2, so their agreement shows little, and RPBE has no dispersion, so it binds large fragments too weakly. A star marks what is adsorbed. Each fragment is alone in its cell on a clean face, where a film that grows is crowded and rough. Energies are electronic, with no zero-point energy unless they say so. The slab is Rh48Si48, with its lowest 48 atoms held, in a cell of 1.58 nm² by 25 Å, with a dipole correction. Its k-mesh is 2×2 shifted for structures and 2×2 shifted for energies, which are extrapolated from a Gaussian smearing of 0.2 eV. Each energy had a search for lower electronic states. rev-vdW-DF2's also tested for a magnet, and the other methods have spin only where it found one. Wavenumbers are with the slab held still, so by the reduced mass the stretch of a bond to one of its atoms is too low, by up to about half where that atom is much the lighter. Reactants and products are each at their lowest found, and apart, from runs that aren't among those timed here. Atoms count as bonded within 1.22 times the sum of their covalent radii plus 0.1 Å, and hollows of different stacking aren't told apart.", "search": "The learned potential PET-MAD began 18 scans and 40 guesses with the bonds half made, and refined the lowest, which it also tried at 24 other places. Another learned potential climbed from 32 copies of the lowest tops. DFT tried 1 of the lowest paths, and a lower one may exist. Moves between sites and conformers are taken to be faster than the step. One calculator jumped between all these structures, which is the likely cause of any warning on its trajectory's energy.", "known_errors": ["Against 15 barriers of small molecules on Ru, Rh, Ir and NiAl, derived from measurements (three are those of functionals that match molecular beams, one of them RPBE), the mean absolute error was 0.41 eV (46% of the mean size) in rev-vdW-DF2, 0.50 (55%) in r²SCAN+rVV10, 0.35 (39%) in optB88-vdW and 0.16 (18%) in RPBE. On average rev-vdW-DF2 put the 7 from the gas 0.56 eV (77%) too low, the 5 splittings on the surface 0.29 eV (31%) too low and the 3 recombinations 0.28 eV (22%) too high. In rev-vdW-DF2, 29 differences between them of over 0.2 eV (0.87 on average) were 58% off, and 86% had the right sign. So rev-vdW-DF2 missed our pass mark (0.2 eV and 25%, with differences under 50% off and 85% right in sign). RPBE met it. Trends between faces are barely tested. No measured case had a halogen, a precursor or a large ligand, or was on Mo or a silicide.", "A random 162 steps were searched again on PET-MAD alone, about three times as hard and from another seed. In rev-vdW-DF2 its top was over 0.1 eV lower (about 14% of a typical barrier) in 24, and that much higher in 11. Only 10 of the lower ones were converged saddles that lead to the products, and those were at most 0.5 eV lower.", "As a test of the program alone, VASP made r²SCAN+rVV10 single points on the same structures for 1099 steps of smaller fragments without spin. Its barriers differed from our DFT code's by a mean 0.004 eV (0.6% of their mean size), and by at most 0.03."], "outcome": "The top is a saddle that was converged on DFT's forces, with a negative curvature along its mode. DFT relaxations from its two sides gave the structures before and after it. Those could stop at 0.05 eV/Å, so either may be a shelf and no true minimum.", "top_above_the_reactants_eV": {"rev-vdW-DF2": 0.46, "r²SCAN+rVV10": 0.54, "optB88-vdW": 0.46, "RPBE": 0.37, "range": "0.17 eV, 37% of their mean size (0.08 eV without RPBE)"}, "reaction_energy_eV": {"rev-vdW-DF2": 0.46, "r²SCAN+rVV10": 0.52, "optB88-vdW": 0.43, "RPBE": 0.32, "range": "0.20 eV, 46% of their mean size (0.09 eV without RPBE)", "signs": "agree"}, "rates": {"about": "By transition-state theory, at kT/h over the highest in free energy of the top and the two sides, with no tunnelling, diffusion or count of equivalent paths. Where two fragments meet, a constant is per site, and is to be multiplied by both coverages. The adsorbate's atoms vibrate harmonically on a rigid slab, with imaginary modes and those under 50 cm⁻¹ raised to that, which understates the entropy of what is loosely bound.", "°C": [200, 300, 400], "forward": {"rev-vdW-DF2_zero_point_change_to_the_top_eV": -0.03, "rev-vdW-DF2_prefactor_over_the_top_at_300_°C_per_s": "3.9e+12", "log10_rate_constant_per_s": {"rev-vdW-DF2": [7.9, 8.7, 9.3], "r²SCAN+rVV10": [7.1, 8.1, 8.8], "optB88-vdW": [8.0, 8.8, 9.4], "RPBE": [8.8, 9.5, 10.0], "range": [1.7, 1.4, 1.2], "range_without_RPBE": [0.9, 0.7, 0.6]}}, "backward": {"rev-vdW-DF2_zero_point_change_to_the_top_eV": 0.0, "rev-vdW-DF2_prefactor_over_the_top_at_300_°C_per_s": "1.5e+12", "log10_rate_constant_per_s": {"rev-vdW-DF2": [12.1, 12.1, 12.1], "r²SCAN+rVV10": [12.0, 12.0, 12.0], "optB88-vdW": [11.9, 11.9, 12.0], "RPBE": [11.7, 11.8, 11.8], "range": [0.4, 0.3, 0.3], "range_without_RPBE": [0.2, 0.2, 0.1]}}}, "in_rev-vdW-DF2": {"apart": {"SiClOC(CH3)(CHC(CH3)(O))*": "O to 1 Si; C to 1 Si; Si to 2 Rh", "SiOC(CH3)(CHC(CH3)(O))*": "O to 1 Si; C to 1 Si; Si to 2 Rh and 1 Si", "Cl*": "Cl to 1 Si"}, "along_the_path": {"before": {"eV_against_the_top_on_the_structures_mesh": -0.45, "parting_Si15–Cl16_Å": 2.1, "bonded": "O to 1 Si; C to 1 Si; Si to 2 Rh"}, "top": {"eV_against_the_top_on_the_structures_mesh": 0.0, "parting_Si15–Cl16_Å": 3.02, "bonded": "O to 1 Si; C to 1 Si; Si to 2 Rh and 1 Si; Cl to 1 Si"}, "after": {"eV_against_the_top_on_the_structures_mesh": -0.02, "parting_Si15–Cl16_Å": 3.48, "bonded": "O to 1 Si; C to 1 Si; Si to 2 Rh and 1 Si; Cl to 1 Si"}}, "at_the_top": {"bonds_to_the_slab_Å": {"O6–Si(s)": [1.69], "C9–Si(s)": [1.99], "Si15–Rh(s)": [2.27, 2.29], "Si15–Si(s)": [2.91], "Cl16–Si(s)": [2.17]}, "own_bonds_Å": {"C1–C5": 1.5, "C5–O6": 1.38, "C5–C7": 1.36, "C7–C9": 1.5, "C9–C10": 1.52, "C9–O14": 1.49, "O14–Si15": 1.63}, "bader_charge_e": -1.22, "bader_charges_e": {"C1": 0.04, "C5": 0.5, "O6": -1.35, "C7": -0.04, "C9": -0.16, "C10": 0.04, "O14": -1.29, "Si15": 1.65, "Cl16": -0.71}, "work_function_eV": {"clean": 4.84, "with_it": 4.78}, "d_band_centre_of_the_bonded_atoms_when_clean_eV": -2.06, "largest_move_of_a_slab_atom_Å": 0.25, "wavenumbers_cm-1": "42i 66 84 91 102 131 173 174 194 222 245 265 270 292 303 333 363 416 490 512 612 652 700 800 864 886 937 1009 1015 1026 1072 1145 1156 1307 1351 1358 1412 1422 1425 1433 1590 2917 2931 2975 3003 3012 3037 3062", "structure_Å": "C1 0.00 0.00 3.00; H2 -0.26 0.70 2.19; H3 0.58 0.57 3.74; H4 -0.92 -0.37 3.47; C5 0.83 -1.11 2.45; O6 2.00 -0.66 1.88; C7 0.49 -2.42 2.59; H8 -0.48 -2.58 3.07; C9 1.17 -3.70 2.18; C10 0.64 -4.89 2.98; H11 -0.44 -4.99 2.84; H12 0.85 -4.74 4.05; H13 1.12 -5.82 2.64; O14 2.63 -3.67 2.44; Si15 3.54 -3.61 1.09; Cl16 6.27 -3.11 2.29; Si(s) 2.14 -0.55 0.20; Si(s) 0.77 -3.87 0.24; Rh(s) 2.76 -2.71 -0.84; Rh(s) 4.74 -4.71 -0.53; Si(s) 6.80 -3.46 0.21"}}, "run_times": ["a search for a fragment's poses with the learned potential PET-MAD (112 atoms): 811 s on 16 vCPUs (AMD EPYC).", "a search for a step's saddles with the learned potential PET-MAD (112 atoms): 1,417 s on 16 vCPUs (Intel Xeon).", "rev-vdW-DF2 search for a saddle and its ends in our DFT code, with the learned potential PET-MAD choosing the steps (112 atoms): 929 s on 16 vCPUs (Intel Xeon).", "rev-vdW-DF2 relaxation of a slab in our DFT code (96 atoms): 34 s on 16 vCPUs (AMD EPYC).", "rev-vdW-DF2 single point on a slab in our DFT code, with a search for lower electronic states, 3 runs (96 to 112 atoms): 30 to 269 s each on 16 vCPUs (AMD EPYC).", "r²SCAN+rVV10 single point on a slab in our DFT code, with a search for lower electronic states, 2 runs (96 to 112 atoms): 138 to 577 s each on 16 vCPUs (AMD EPYC, Intel Xeon).", "optB88-vdW single point on a slab in our DFT code, with a search for lower electronic states, 2 runs (96 to 112 atoms): 26 to 52 s each on 16 vCPUs (AMD EPYC).", "RPBE single point on a slab in our DFT code, with a search for lower electronic states, 2 runs (96 to 112 atoms): 19 to 32 s each on 16 vCPUs (AMD EPYC).", "searches for saddles and their ends with a learned potential, and not DFT (112 atoms): 45 s on one shared H100.", "rev-vdW-DF2 force constants of an adsorbate by finite differences in our DFT code, 3 runs (112 atoms): 667 to 938 s each on 16 vCPUs (AMD EPYC, Intel Xeon)."]}